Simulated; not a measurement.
{"formula": "C13H10Cl2N2O", "space_group": "C2/c", "property": "Bader charges", "method": {"name": "r²SCAN+rVV10, with Bader's analysis of the density", "program": "our DFT code", "known_error": "In our tests on over 100 crystals, our DFT code's and VASP's mean charges of an element differed by 0.01 e in the median, and by about 0.3 e at most, in perchlorates, where our DFT code's match a calculation with all the electrons."}, "notes": ["Sites are numbered by element in the order of the structure's list, and are given only where an element's atoms differ by 0.05 e or more.", "A Bader charge is not an oxidation state: in a salt it's usually smaller, and in an alloy it also counts how the atoms share the space.", "Our own script averages the atoms' charges, and gives any maximum of the density on a bond between two like atoms of a non-metal or metalloid to those atoms.", "The remaining notes are on the crystal's structure and ground state.", "In a crystal of molecules, the gap in r²SCAN+rVV10 was typically 35 to 45% narrower than by G₀W₀ in our tests."], "structure": {"cell": {"a": 27.009, "b": 4.58, "c": 9.563, "beta": 95.25}, "sites": [["C", "4e", 0, 0.137, 0.25], ["C", "8f", 0.069, 0.3207, 0.5035], ["C", "8f", 0.0765, 0.1024, 0.406], ["C", "8f", 0.1091, 0.4424, 0.584], ["C", "8f", 0.1246, 0.0014, 0.393], ["C", "8f", 0.1567, 0.3403, 0.5687], ["C", "8f", 0.1648, 0.1187, 0.4747], ["H", "8f", 0.0368, 0.2424, 0.8042], ["H", "8f", 0.0318, 0.3923, 0.5189], ["H", "8f", 0.1033, 0.3869, 0.1594], ["H", "8f", 0.1306, 0.17, 0.8185], ["H", "8f", 0.2021, 0.0401, 0.4641], ["O", "4e", 0, 0.4078, 0.25], ["N", "8f", 0.0362, 0.0238, 0.8234], ["Cl", "8f", 0.2067, 0.4905, 0.6715]], "relaxed_in": "r²SCAN+rVV10", "starting_structure": "a measured one from the Crystallography Open Database"}, "values": {"mean_charges_e": {"C": 0.22, "H": 0.16, "O": -1.29, "N": -1.33, "Cl": -0.25}, "charges_of_unlike_sites_e": {"C1": 1.98, "C2": -0.01, "C3": 0.39, "C4": 0.0, "C5": -0.01, "C6": 0.03, "C7": 0.02, "H1": 0.49, "H2": 0.07, "H3": 0.08, "H4": 0.08, "H5": 0.09}, "mean_basin_volumes_Å3": {"C": 9.9, "H": 5.6, "O": 15.4, "N": 13.9, "Cl": 31.9}}, "ground_state": {"method": "r²SCAN+rVV10", "program": "our DFT code", "energy_above_hull_meV_per_atom": 278, "magnetic_order": "none"}, "run_times": {"this_property": ["Our DFT code, r²SCAN+rVV10 single point with Bader charges (56 atoms, 80 k-points): 27 s on 16 vCPUs (AMD EPYC)."]}}